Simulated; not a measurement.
{"formula": "MgSeO3", "space_group": "Pnma", "property": "point defect", "of": {"defect": "Eu on Mg's site"}, "method": {"name": "HSE06 supercell at one k-point, with the atoms held where r²SCAN left them after a search in PBEsol, and corrected for its size", "program": "VASP 6.6.1, with our DFT code for the band gap and the permittivities, and pydefect 0.10.1 for the correction", "known_error": "Levels of a 4f shell weren't checked against measurement, but in r²SCAN Eu's lay 1.1 and 2.9 eV nearer the valence band, in two crystals, than an empirical model of spectra puts them."}, "notes": ["Charges from +3 to −3 were calculated, in a supercell of 80 atoms whose images lie 10.0 Å apart. There, at one mean-value k-point, away from Γ, VASP relaxed 27 defect structures with PBEsol, and then, with r²SCAN, the best at each charge that the defect held. A relaxation stops, often at its first step in the second functional, once it is predicted to gain under 4 meV more in the first or 8 meV in the second, and that gain is counted. One that runs out of steps may have up to 50 meV left. The size correction (after Kumagai and Oba) uses a static permittivity of 7.2 to 10.6 by axis.", "VASP then ran HSE06 on five of the defect's structures and on the perfect cell, with the atoms held. Those are the states that were stable in r²SCAN or might become so, with any other spin that lay lowest in PBEsol but that neither of the two could hold, and the hybrid hasn't tested any other charge. The valence-band top is the perfect cell's highest level, moved by r²SCAN's step from its k-point to the true top, and the gap of 5.6 eV is HSE06's by our DFT code.", "Each charge's spin was set by Hund's rule.", "The remaining notes are on the crystal's structure and ground state.", "A real form can lie above another if it is made at high pressure or temperature. DFT can also misrank two forms, as r²SCAN puts rutile above anatase, and hcp Co above bcc.", "The gap in r²SCAN is typically 20 to 30% too narrow, by our tests."], "caution": "Some of these results are doubtful; see the notes after them.", "values": {"stable_charges": null, "transition_levels": null}, "structure": {"cell": {"a": 5.933, "b": 7.663, "c": 5.004}, "sites": [["Mg", "4a", 0, 0, 0], ["Se", "4c", 0.0224, 0.25, 0.4819], ["O", "4c", 0.0691, 0.25, 0.8208], ["O", "8d", 0.1825, 0.0787, 0.3619]], "relaxed_in": "r²SCAN", "starting_structure": "a calculated one from the Materials Project"}, "ground_state": {"method": "r²SCAN", "program": "our DFT code", "energy_above_hull_meV_per_atom": 37, "magnetic_order": "none"}, "notes_on_the_results": {"notes": ["Its levels in HSE06 aren't settled, since not every run finished soundly.", "Counting from the valence-band top, the study from r²SCAN's energies, in the same gap, has (+1/0) at 2.39 eV; (0/−2) at 4.11 eV; (−2/−3) at 5.40 eV. Not all of that study's levels are settled.", "These further numbers aren't settled. By HSE06's own states, at +1, 0 and −1, (+1/0) lies 2.59 eV above the valence-band top, and (0/−1) lies 0.88 eV below the conduction-band bottom.", "The remaining notes are on the crystal's structure and ground state.", "The crystal lies 37 meV per atom above another structure of this formula, one built by analogy with a form of NiSeO₃, in space group C2/c."]}, "run_times": {"this_property": ["Our DFT code, r²SCAN single point (20 atoms, 54 k-points): 10 s on 4 vCPUs (AMD EPYC).", "Our DFT code, HSE06 single point with band energies (20 atoms, 24 k-points, bands at 2 k-points): 53 s on 16 vCPUs (AMD EPYC).", "Our DFT code, r²SCAN single point with band energies (20 atoms, 96 k-points, bands at 4 k-points): 14 s on 4 vCPUs (AMD EPYC).", "Our DFT code, r²SCAN DFPT Γ-point phonons, permittivity and Born charges with their ground state (20 atoms, 54 k-points, further k-points of its own for the field's response): 34 s on 16 vCPUs (AMD EPYC).", "pydefect, finite-size charge corrections, 31 runs: 2 to 3 s each on 4 vCPUs, summing to 67 s.", "Its runs, timed or not, include those on the perfect crystal, and the semilocal search for the defect's structures."]}}